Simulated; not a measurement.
{"formula": "BaRu2Ge2", "space_group": "Fddd", "property": "phonon-limited electrical resistivity", "method": {"name": "Harmonic phonons and their coupling to the electrons by linear response in r²SCAN, without spin–orbit coupling, and then the Boltzmann equation, whose result our own script scales to the converged plasma energy", "program": "dft", "known_error": "In our tests it gave 0.35 to 1.6 times the measured resistivities of 37 compounds, and typically 0.85 times."}, "notes": ["The mesh of phonons stands for a supercell 12 Å wide. The electrons' smearing of 0.4 eV, with which the phonons were calculated, can hide a weak charge-density wave. For the sums over the Fermi surface, the phonons and their coupling were interpolated onto a much denser mesh.", "The resistivity that is given without an axis is the inverse of the conductivity's mean over directions, the mean free path is a mean too, and the plasma energy a root mean square.", "In our tests on 20 superconductors, λ in r²SCAN was typically 1.5 times the value inferred from experiment."], "caution": "Some of these results are doubtful; see the notes after them.", "structure": {"origin_choice": 2, "cell": {"a": 6.479, "b": 10.573, "c": 12.61}, "sites": [["Ba", "8a", 0.125, 0.125, 0.125], ["Ru", "16g", 0.125, 0.125, 0.5012], ["Ge", "16f", 0.125, 0.4487, 0.125]], "relaxed_in": "r²SCAN", "starting_structure": "a calculated one from the Materials Project"}, "values": {"resistivity_300K_microohm_cm": 71, "resistivity_by_axis_300K_microohm_cm": {"a": 64, "b": 50, "c": 140}, "resistivity_rise_300K_percent_per_K": 0.36, "resistivity_77K_microohm_cm": 12, "resistivity_of_8nm_wire_along_best_of_three_axes_300K_microohm_cm": 89, "current_weighted_mean_free_path_300K_nm": 8.7, "drude_lifetime_300K_fs": 25, "electronic_thermal_conductivity_by_wiedemann_franz_300K_W_per_m_K": 10, "plasma_energy_eV": 1.7, "plasma_energy_by_axis_eV": {"a": 1.7, "b": 2.0, "c": 1.2}, "root_mean_square_fermi_speed_1e6_m_per_s": 0.26, "states_of_both_spins_at_fermi_level_per_eV_per_atom": 0.33, "electron_phonon_coupling_lambda": 0.2, "transport_electron_phonon_coupling": 0.2, "phonon_energy_below_which_half_of_the_transport_coupling_lies_meV": 14, "phonon_energy_below_which_half_of_the_resistivity_at_77K_lies_meV": 11}, "ground_state": {"method": "r²SCAN", "program": "dft", "energy_above_hull_meV_per_atom": 0, "magnetic_order": "none"}, "notes_on_the_results": {"notes": ["The ground state is a semimetal, whose bands overlap by under 0.5 eV, so the values depend strongly on where the functional puts the bands' edges. Two such crystals that we compared with measurements got only about a third of their measured resistivities.", "The density of states is averaged over much less than 0.1 eV, and a mean over that range differs from it.", "In μΩ cm, the resistivity is 1207 times the transport coupling, λ_tr, over the square of the plasma energy in eV, times 0.96 for how fully 300 K excites the phonons, and times 0.84 for the rest: the current favours the states that scatter least, and the bands change within kT of the Fermi level. The rise with temperature and the value at 77 K are by Ziman's formula, which at 77 K lay 10 to 80% above the full Boltzmann equation in our tests.", "The wire is a square one along b, the best of three directions at right angles, whose walls scatter every electron diffusely. Wires in other directions may differ: in our two tests on cubic metals, they gave up to 7% more in NiAl, and about twice as much in ReO₃.", "The mean free path isn't scaled to the converged plasma energy, and its convergence with the mesh for the Fermi surface wasn't checked. With an eighth of the points on the mesh for the Fermi surface, the resistivity comes out within 1%, and the wire's differs by under 1%. The density of states on the mesh for the Fermi surface is 4% above the converged one, so λ is probably about as much too high. The figure that is given for the states at the Fermi level is the converged one, and not the mesh's. The phonons' own mesh wasn't refined. The phonons were calculated directly at none of the wavevectors that would double the primitive cell, so an instability there could be missed."]}, "run_times": {"this_property": ["r²SCAN single point, 2 runs (10 atoms): 9 s (45 k-points) and 33 s (384 k-points) on 4 vCPUs (Intel Xeon).", "r²SCAN relaxation (10 atoms, 192 k-points, 3 steps): 6 s on 16 vCPUs (AMD EPYC).", "r²SCAN DFPT electron–phonon coupling with its ground state, Boltzmann resistivity and Eliashberg equations (10 atoms, 243 k-points, 9-point q-mesh, 4,608-point fine k- and q-mesh): 75 min on 60 vCPUs (Intel Xeon).", "Together these used 75 vCPU-hours."]}}